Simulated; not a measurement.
{"formula": "Eu2ZnGe2OS6", "space_group": "P-42_1m", "property": "the gap in a hybrid made for molecules, with unscreened exchange at long range", "method": {"name": "a long-range corrected hybrid, starting from the crystal as relaxed in r²SCAN", "program": "our DFT code", "settings": {"hybrid": "LC-wPBE"}, "run_in": "LC-ωPBE", "as_run": ["Our DFT code calculated the crystal as relaxed in r²SCAN, with no atom moved and in its magnetic order, in LC-ωPBE, which has no exact exchange at short range and 100% at long range, on PBE."], "in_general": "CAM-B3LYP (Yanai et al., 2004) and LC-ωPBE (Vydrov and Scuseria, 2006) lack a crystal's screening. Spin–orbit coupling and zero-point motion are left out. Allowing for those, in our tests CAM-B3LYP's gaps were 1 to 3 eV too wide in semiconductors and main-group oxides, and LC-ωPBE's 4 to 5, reaching 5 and 7 with partly filled d shells. CAM-B3LYP was within about 1 eV in alkali halides and alkaline-earth fluorides. Our DFT code gives the levels and the moments. Our own scripts find the band edges, taking levels between the k-mesh's points from a like hybrid of shorter range.", "caveats": ["With divalent europium a hybrid's gap can depend on the code. In HSE06, on the same structures of 18 such crystals, VASP's gap was 6 to about 75% narrower than that of our DFT code, with a median of 13%. The difference was mostly about 0.2 eV, so it matters most in narrow gaps. Our DFT code is probably nearer to HSE06's own result, since its all-electron and PAW gaps agreed within 3% in three such crystals, though no independent code has confirmed that."]}, "notes": ["Our DFT code calculated the crystal as relaxed in r²SCAN, with no atom moved and in its magnetic order, in LC-ωPBE, which has no exact exchange at short range and 100% at long range, on PBE."], "values": {"band_gap_by_LC-ωPBE_in_eV": 7.02}, "structure": {"cell": {"a": 9.369, "c": 6.147}, "sites": [["Eu", "4e", 0.8429, 0.6571, 0.0008], ["Ge", "4e", 0.8726, 0.3726, 0.5791], ["Zn", "2b", 0.5, 0.5, 0.5], ["S", "8f", 0.6742, 0.4371, 0.7492], ["S", "4e", 0.8657, 0.3657, 0.2279], ["O", "2c", 0, 0.5, 0.7006]], "relaxed_in": "r²SCAN", "starting_structure": "a measured one from the Crystallography Open Database"}, "notes_on_the_results": {"notes": ["Band gap (LC-ωPBE): 7.02 eV, indirect, from a point near k = (0.31, 0.31, 0) to Γ. At their nearest, the two edges' k-points lie 0.29 Å⁻¹ apart. Both edges belong to the majority spin. The least direct gap within one spin is 7.08 eV, at Γ. r²SCAN's own gap is 0.15 eV, from Z to Γ, and its least direct gap within one spin is 0.17 eV. Here k is in the reciprocal axes of the conventional cell. With divalent europium this gap depends on the code: VASP's is usually narrower than our DFT code's.", "Moments in LC-ωPBE: Eu 6.85 (6.81 before) μB, with a net moment of 14.00 μB per formula unit."]}, "run_times": {"this_calculation": ["Our DFT code, LC-ωPBE single point (24 atoms, 16 k-points, spin-polarised): 9.7 min on 16 vCPUs (AMD EPYC).", "Our DFT code, double-range-separated hybrid single point with band energies (24 atoms, 16 k-points, bands at 2 k-points, spin-polarised): 8.3 min on 16 vCPUs (AMD EPYC).", "Together these used 4.8 vCPU-hours."]}}